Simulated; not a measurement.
{"step": "AlH3(N(CH3)3)* → AlH2(N(CH3)3)* + H*", "covered_by": "Al*, 23 in the cell, or 15.7 a nm²", "face": "θ-CuAl₂(001)", "about": "Part of a network of reactions for the thermal atomic layer deposition of CuAl2 on itself. The slab was cut from the crystal at rev-vdW-DF2's lattice (a = 6.044, c = 4.870 Å), and is 7.1 Å thick, with its lowest 55% of atoms held and Al outermost. In rev-vdW-DF2 it had the lowest surface energy of 29 endings of 9 low-index faces that aren't polar, each in its smallest cell, at chemical potentials midway between those of the film's equilibria with its two neighbouring solids. In rev-vdW-DF2's tests of this slab with Cl, CO and an adatom, a finer k-mesh than the energies' moved an energy of adsorption by up to 0.07 eV (5.8%), a wider cell (where the site was the same) by 0.02 eV (1.8%), and more held layers by 0.10 eV (8.0%), where the percentages are of those energies' mean size. The film is taken to be this form of the crystal, though it may grow in another, or be amorphous.", "method": "Plane-wave PAW DFT in our DFT code. rev-vdW-DF2 made the structures and vibrations, from starts that learned potentials proposed, and r²SCAN+rVV10, optB88-vdW and RPBE are single points on those structures. optB88-vdW is close kin to rev-vdW-DF2, so their agreement shows little. RPBE has no dispersion, so it binds large fragments too weakly, to the slab and to each other. A star marks what is adsorbed. Energies are electronic, with no zero-point energy unless they say so. PET-MAD ran with D3 dispersion. The slab is Al64Cu24, with its lowest 48 atoms held, in a cell of 1.46 nm² by 27.5 Å, with a dipole correction. Its k-mesh is 3×3 for structures and 3×3 for energies, which are extrapolated from a Gaussian smearing of 0.2 eV. Each energy had a search for lower electronic states. rev-vdW-DF2's also tested for a magnet, and the other methods have spin only where it found one. In a bond or a structure the slab's atoms are marked (s) and the layer's (l), and z is from the slab's highest atom under the layer alone. Atoms count as bonded within 1.22 times the sum of their covalent radii plus 0.1 Å, and hollows of different stacking aren't told apart. Wavenumbers are with the slab held still, so by the reduced mass the stretch of a bond to one of its atoms is too low, by up to about half where that atom is much the lighter. The layer is held still too, so the stretch of a heavy atom's bond to one of its light atoms can be several times too low. The layer serves as the surface. Its atoms stay near their places in the lowest arrangement found in which all touch the slab, and none of the slab's moves by over about 1.8 Å. Each energy is taken against that layer alone. Whatever the equation names is added to the whole layer. Whether such a layer would form, or last at a process's temperature, isn't tested here. Each reactant and product is at its lowest found, in a cell of its own with the whole layer.", "the_layer_alone_in_rev-vdW-DF2": {"copies_by_their_bonds": {"Al to 4 Al and 1 Cu": 7, "Al to 1 Al": 6, "Al to 2 Al": 5, "Al to 3 Al": 3, "no bond to the slab": 2}, "contacts_of_bonding_length_between_copies": {"Al–Al": 59}}, "search": "The learned potential PET-MAD began 18 scans and 40 guesses with the bonds half made, and refined the lowest. DFT tried 3 of its lowest paths, and a lower one may exist. Moves between sites are taken to be faster than the step.", "known_errors": ["Against 15 barriers of small molecules on Ru, Rh, Ir and NiAl, derived from measurements (three are those of functionals that match molecular beams, one of them RPBE), the mean absolute error was 0.41 eV (46% of the mean size) in rev-vdW-DF2, 0.50 (55%) in r²SCAN+rVV10, 0.35 (39%) in optB88-vdW and 0.16 (18%) in RPBE. On average rev-vdW-DF2 put the 7 from the gas 0.56 eV (77%) too low, the 5 splittings on the surface 0.29 eV (31%) too low and the 3 recombinations 0.28 eV (22%) too high. In rev-vdW-DF2, 29 differences between them of over 0.2 eV (0.87 on average) were 58% off, and 86% had the right sign. So rev-vdW-DF2 missed our pass mark (0.2 eV and 25%, with differences under 50% off and 85% right in sign). RPBE met it. Trends between faces are barely tested. No measured case had a halogen, a precursor or a large ligand, or was on Mo or a silicide.", "In all 26 whole reactions that were checked against tabulated enthalpies (of metal halides, carbonyls and RuO₄), all four methods put the way from the gaseous precursor to the film too far uphill, by a mean 1.6 to 1.9 eV a molecule (47% to 57% of the mean size). Their spread doesn't show this error, and how it's shared among the steps is unknown.", "That check is of clean faces. Among spectators only two values were checked, water's binding among O on Ru and CO's barrier to burning among O on Rh (with 0.44 of a layer, against the measured 0.5), and the mean absolute error was 0.18 eV (20% of the mean size) in rev-vdW-DF2, 0.33 (37%) in r²SCAN+rVV10, 0.18 (21%) in optB88-vdW and 0.27 (30%) in RPBE. These are too few for a pass.", "A lower arrangement may exist. A fragment that is no step's reactant has seldom had such a start.", "Of 161 random states and tops on covered faces, a search twice as long from another seed found one lower by over 0.1 eV for 29 (18%), by 1.12 eV at most, and only a higher one for 25. It found one for 1 of the 2 that had none.", "In 14 random cases with no spin in the narrower cells, VASP's r²SCAN+rVV10 gave the saddles' heights over their two ends within 0.008 eV of this program's on average (1.0% of their mean size), and 0.04 eV at worst."], "outcome": "The top is a saddle that was converged on DFT's forces, with a negative curvature along its mode. DFT relaxations from its two sides gave the structures before and after it. Those could stop at 0.05 eV/Å, so either may be a shelf and no true minimum.", "top_above_the_reactants_eV": {"covered": {"rev-vdW-DF2": 0.15, "r²SCAN+rVV10": 0.13, "optB88-vdW": 0.22, "RPBE": 0.27, "range": "0.14 eV, 73% of their mean size (0.09 eV without RPBE)"}, "clean": {"rev-vdW-DF2": 0.65, "r²SCAN+rVV10": 0.64, "optB88-vdW": 0.69, "RPBE": 0.66}}, "top_above_the_free_molecule_eV": {"covered": {"rev-vdW-DF2": -0.95, "r²SCAN+rVV10": -1.21, "optB88-vdW": -0.9, "RPBE": -0.13, "range": "1.08 eV, 135% of their mean size (0.31 eV without RPBE)", "signs": "agree"}, "clean": {"rev-vdW-DF2": -1.1, "r²SCAN+rVV10": -1.36, "optB88-vdW": -1.04, "RPBE": -0.39}}, "rise_of_the_top_from_the_clean_face_eV": {"rev-vdW-DF2": 0.15, "r²SCAN+rVV10": 0.15, "optB88-vdW": 0.14, "RPBE": 0.26, "range": "0.12 eV, 69% of their mean size (0.01 eV without RPBE)", "signs": "agree"}, "rates": {"about": "By transition-state theory, at kT/h over the highest in free energy of the top and the two sides, with no tunnelling, diffusion or count of equivalent paths. Where two fragments meet, a constant is per site, and is to be multiplied by both coverages. The adsorbate's atoms vibrate harmonically on a rigid slab, with imaginary modes and those under 50 cm⁻¹ raised to that, which understates the entropy of what is loosely bound. They leave out the layer's own vibrations and the entropy of its arrangements. The products apart have no energy here, so no rise to them is counted.", "°C": [200, 300, 400], "forward": {"rev-vdW-DF2_zero_point_change_to_the_top_eV": -0.05, "rev-vdW-DF2_prefactor_over_the_top_at_300_°C_per_s": "4.5e+12", "log10_rate_constant_per_s": {"rev-vdW-DF2": [11.6, 11.8, 12.0], "r²SCAN+rVV10": [11.8, 12.0, 12.1], "optB88-vdW": [10.9, 11.2, 11.5], "RPBE": [10.3, 10.8, 11.1], "range": [1.5, 1.2, 1.0], "range_without_RPBE": [0.9, 0.8, 0.6]}}, "from_the_gas": {"about": "Of an ideal gas that is trapped at every collision, and then either leaves or takes this step, on 15 sites a nm².", "collisions_per_site_and_s_at_10_Pa": [8600.0, 7800.0, 7200.0], "log10_chance_per_collision": {"rev-vdW-DF2": [0.0, 0.0, 0.0], "r²SCAN+rVV10": [0.0, 0.0, 0.0], "optB88-vdW": [0.0, 0.0, 0.0], "RPBE": [-3.0, -3.1, -3.2], "range": [3.0, 3.1, 3.2], "range_without_RPBE": [0.0, 0.0, 0.0]}}}, "in_rev-vdW-DF2": {"apart": {"AlH3(N(CH3)3)*": "Al to 3 Al; H to 1 Al (×2)", "H*": "H to 1 Al"}, "along_the_path": {"before": {"eV_against_the_top_on_the_structures_mesh": -0.12, "parting_Al1–H16_Å": 1.81, "bonded": "Al to 5 Al; H to 1 Al (×3)"}, "top": {"eV_against_the_top_on_the_structures_mesh": 0.0, "parting_Al1–H16_Å": 2.52, "bonded": "Al to 5 Al; H to 1 Al (×3)"}, "after": {"eV_against_the_top_on_the_structures_mesh": -0.27, "parting_Al1–H16_Å": 3.87, "bonded": "Al to 2 Al; H to 1 Al (×2)"}}, "at_the_top": {"bonds_to_the_slab_Å": {"Al1–Al(l)": [2.58, 2.85, 2.95, 3.1, 3.12], "H15–Al(l)": [2.0], "H16–Al(l)": [1.64], "H17–Al(l)": [1.77]}, "own_bonds_Å": {"Al1–N6": 2.08, "C2–N6": 1.49, "N6–C7": 1.49, "N6–C11": 1.48, "Al1–H15": 1.68, "Al1–H17": 1.77}, "bader_charge_e": "not given, as its basins were doubtful", "work_function_eV": {"the_layer_alone": 4.32, "with_it": 3.34}, "wavenumbers_cm-1": "246i 43 51 59 100 141 182 233 252 265 287 294 299 409 414 423 489 574 648 763 803 975 981 1031 1076 1081 1105 1210 1218 1224 1240 1385 1390 1395 1422 1426 1428 1430 1447 1453 1457 1611 2921 2926 2930 3000 3003 3012 3027 3039 3044", "structure_Å": "Al1 0.00 0.00 3.74; C2 1.03 -2.09 5.46; H3 0.81 -2.79 4.64; H4 2.01 -1.62 5.27; H5 1.08 -2.65 6.41; N6 -0.02 -1.05 5.53; C7 -1.34 -1.70 5.75; H8 -1.32 -2.29 6.69; H9 -2.13 -0.94 5.81; H10 -1.56 -2.38 4.91; C11 0.27 -0.12 6.65; H12 0.30 -0.68 7.61; H13 -0.51 0.65 6.70; H14 1.24 0.36 6.48; H15 1.64 0.34 3.80; H16 0.34 2.26 4.78; H17 -1.62 0.61 4.13; Al(l) -2.48 0.83 2.61; Al(l) -0.61 -1.70 1.90; Al(l) 0.66 3.01 3.35; Al(l) -0.31 1.60 1.28; Al(l) 2.42 1.23 2.19"}}, "run_times": ["a search for a fragment's layers with the learned potential PET-MAD (116 atoms): 3,541 s on 16 vCPUs (AMD EPYC).", "anneals by molecular dynamics, and relaxations with a learned potential, and not DFT (111 atoms): 121 s on one shared H100.", "relaxations with a learned potential, and not DFT (111 atoms): 2 s on one shared H100.", "rev-vdW-DF2 relaxation of a slab in our DFT code, 8 runs (111 atoms): 81 to 189 s each on 16 vCPUs (AMD EPYC).", "rev-vdW-DF2 single point on a slab in our DFT code, with a search for lower electronic states, 4 runs (111 to 128 atoms): 62 to 587 s each on 16 vCPUs (AMD EPYC, Intel Xeon).", "a search for a fragment's poses with the learned potential PET-MAD (128 atoms): 1,374 s on 16 vCPUs (AMD EPYC).", "a search for a step's saddles with the learned potential PET-MAD (128 atoms): 1,146 s on 16 vCPUs (AMD EPYC).", "rev-vdW-DF2 search for a saddle and its ends in our DFT code, with the learned potential PET-MAD choosing the steps (128 atoms): 1,396 s on 16 vCPUs (AMD EPYC).", "r²SCAN+rVV10 single point on a slab in our DFT code, with a search for lower electronic states, 2 runs (111 to 128 atoms): 134 to 243 s each on 16 vCPUs (AMD EPYC).", "optB88-vdW single point on a slab in our DFT code, with a search for lower electronic states, 2 runs (111 to 128 atoms): 56 to 180 s each on 16 vCPUs (AMD EPYC, Intel Xeon).", "RPBE single point on a slab in our DFT code, with a search for lower electronic states, 2 runs (111 to 128 atoms): 58 to 63 s each on 16 vCPUs (Intel Xeon).", "rev-vdW-DF2 force constants of an adsorbate by finite differences in our DFT code, 3 runs (128 atoms): 1,415 to 2,782 s each on 16 vCPUs (AMD EPYC, Intel Xeon)."]}